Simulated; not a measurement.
{"material": "amorphous Ge₀.₉Ta₀.₁O₂.₀₅ on 4H-SiC", "family": "amorphous insulators on GaN and silicon carbide", "design": {"channel": "4H-SiC", "host": "Ge", "guest": "Ta", "share": 0.1, "nitrogen": 0}, "what": "one periodic stack of amorphous Ge₀.₉Ta₀.₁O₂.₀₅ and 4H-SiC(0001), with two interfaces", "formula": "Ta4C120Ge32H24O86Si120", "method": "Quenched from the melt with the learned potential PET-MAD, and partly relaxed in r²SCAN with the channel's inner planes held. The barriers use this stack's line-up, HSE06 edges for the channel, and dielectric-dependent PBE0 edges for the vibrating glass. The channel is two mirrored halves, whose backs are capped with hydrogen and face each other across a gap.", "check_against_measurements": {"summary": "Barriers for holes were compared with 18 photoemission values from three groups, mostly of simple oxides on GaN. A change of insulator within one group's values was 0.63 eV off, against 1.03 eV for predicting no change, but among the metal oxides alone it was hardly better than predicting no change. Barriers for electrons failed the same check (1.6 eV off, no better than no change), and oxynitrides, the interface's own dipole and the other properties are unchecked.", "properties": {"barrier for holes": {"bar": "missed, with an error in a change of 0.63 eV, where 0.5 was allowed and predicting no change gives 1.03", "least_change_taken_as_resolved": "0.65 eV"}}, "failed": {"barrier for electrons": "an error in a change of 1.63 eV, against a bar of 0.50 and 1.60 for predicting no change"}}, "known_limit": "Against 12 measured cases on GaN and SiC, ten of this method's conduction edges were within about 0.8 eV, as often high as low. MgO's was about 3 eV too low, and that of an oxide of Al and Ti 1.5 eV too high. So a change in the barrier for electrons between insulators was no better than predicting none.", "caveats": ["By our own rule, a cell is partly crystallised if its cations' strongest Bragg peak is over half a perfect crystal's. Glassy ones have 0.15 to 0.4 of it, and some lie between.", "The hybrid's gaps of these glasses can miss those of real films by about 2 eV either way. Silica's is 9.9 eV against a measured 8.9 (Afanas'ev and Stesmans, 2000), and MgO's barriers on GaN are 2.3 eV for holes and 0.1 for electrons, against a measured 1.2 and 2.8 (Supardan and colleagues, 2019)."], "quench_ps": 13.8, "partly_crystallised": false, "strongest_bragg_peak_of_the_cations": 0.226, "barriers_ev": {"electrons": -0.084, "holes": 3.581}, "r2scan_gap_at_one_k_point_ev": 2.384, "largest_force_left_ev_angstrom": 0.099, "structure_from_learned_potential": {"lattice_angstrom": [[9.228, 5.328, 0.0], [-9.228, 5.328, 0.0], [0.0, 0.0, 47.97]], "sites_fractional": [["Si", 0.0017, 0.5112, 0.5723], ["Si", 0.1699, 0.8385, 0.5707], ["Si", 0.0041, 0.0058, 0.5723], ["Si", 0.1712, 0.3375, 0.5723], ["Si", 0.3341, 0.6686, 0.571], ["Si", 0.3377, 0.1691, 0.5689], ["Si", 0.4955, 0.4964, 0.5721], ["Si", 0.6633, 0.8309, 0.5705], ["Si", 0.5015, 0.0022, 0.5697], ["Si", 0.6714, 0.3341, 0.5714], ["Si", 0.832, 0.6709, 0.5714], ["Si", 0.8309, 0.1677, 0.5726], ["C", 0.1688, 0.6709, 0.5581], ["C", 0.3348, 0.0015, 0.5565], ["C", 0.1691, 0.17, 0.5581], ["C", 0.3342, 0.5025, 0.5579], ["C", 0.5003, 0.8349, 0.5578], ["C", 0.5046, 0.336, 0.5581], ["C", 0.6637, 0.6647, 0.5582], ["C", 0.8338, 0.0015, 0.5594], ["C", 0.6683, 0.168, 0.5576], ["C", 0.8339, 0.5045, 0.5585], ["C", 0.001, 0.8366, 0.5589], ["C", 0.0006, 0.3379, 0.5606], ["Si", 0.1668, 0.6671, 0.5189], ["Si", 0.3334, 0.9999, 0.518], ["Si", 0.1666, 0.1671, 0.5189], ["Si", 0.3335, 0.5003, 0.5189], ["Si", 0.5, 0.8334, 0.5186], ["Si", 0.5012, 0.3343, 0.5188], ["Si", 0.6658, 0.6657, 0.5189], ["Si", 0.8335, 0.0005, 0.5194], ["Si", 0.6671, 0.1669, 0.5186], ["Si", 0.8333, 0.5009, 0.5191], ["Si", 0.0001, 0.834, 0.5192], ["Si", 0.0001, 0.3344, 0.5199], ["C", 0.1667, 0.5, 0.5058], ["C", 0.3333, 0.8333, 0.5058], ["C", 0.1667, 1.0, 0.5058], ["C", 0.3333, 0.3333, 0.5058], ["C", 0.5, 0.6667, 0.5058], ["C", 0.5, 0.1667, 0.5058], ["C", 0.6667, 0.5, 0.5058], ["C", 0.8333, 0.8333, 0.5058], ["C", 0.6667, 1.0, 0.5058], ["C", 0.8333, 0.3333, 0.5058], ["C", 0.0, 0.6667, 0.5058], ["C", 0.0, 0.1667, 0.5058], ["Si", 0.1667, 0.5, 0.4663], ["Si", 0.3333, 0.8333, 0.4663], ["Si", 0.1667, 1.0, 0.4663], ["Si", 0.3333, 0.3333, 0.4663], ["Si", 0.5, 0.6667, 0.4663], ["Si", 0.5, 0.1667, 0.4663], ["Si", 0.6667, 0.5, 0.4663], ["Si", 0.8333, 0.8333, 0.4663], ["Si", 0.6667, 1.0, 0.4663], ["Si", 0.8333, 0.3333, 0.4663], ["Si", 0.0, 0.6667, 0.4663], ["Si", 0.0, 0.1667, 0.4663], ["C", 0.1667, 0.6667, 0.4532], ["C", 0.3333, 0.0, 0.4532], ["C", 0.1667, 0.1667, 0.4532], ["C", 0.3333, 0.5, 0.4532], ["C", 0.5, 0.8333, 0.4532], ["C", 0.5, 0.3333, 0.4532], ["C", 0.6667, 0.6667, 0.4532], ["C", 0.8333, 0.0, 0.4532], ["C", 0.6667, 0.1667, 0.4532], ["C", 0.8333, 0.5, 0.4532], ["C", 0.0, 0.8333, 0.4532], ["C", 0.0, 0.3333, 0.4532], ["Si", 0.1667, 0.6667, 0.4138], ["Si", 0.3333, 0.0, 0.4138], ["Si", 0.1667, 0.1667, 0.4138], ["Si", 0.3333, 0.5, 0.4138], ["Si", 0.5, 0.8333, 0.4138], ["Si", 0.5, 0.3333, 0.4138], ["Si", 0.6667, 0.6667, 0.4138], ["Si", 0.8333, 0.0, 0.4138], ["Si", 0.6667, 0.1667, 0.4138], ["Si", 0.8333, 0.5, 0.4138], ["Si", 0.0, 0.8333, 0.4138], ["Si", 0.0, 0.3333, 0.4138], ["C", 1.0, 0.5, 0.4008], ["C", 0.1667, 0.8333, 0.4008], ["C", 0.0, 0.0, 0.4008], ["C", 0.1667, 0.3333, 0.4008], ["C", 0.3333, 0.6667, 0.4008], ["C", 0.3333, 0.1667, 0.4008], ["C", 0.5, 0.5, 0.4008], ["C", 0.6667, 0.8333, 0.4008], ["C", 0.5, 1.0, 0.4008], ["C", 0.6667, 0.3333, 0.4008], ["C", 0.8333, 0.6667, 0.4008], ["C", 0.8333, 0.1667, 0.4008], ["Si", 1.0, 0.5, 0.3613], ["Si", 0.1667, 0.8333, 0.3613], ["Si", 0.0, 0.0, 0.3613], ["Si", 0.1667, 0.3333, 0.3613], ["Si", 0.3333, 0.6667, 0.3613], ["Si", 0.3333, 0.1667, 0.3613], ["Si", 0.5, 0.5, 0.3613], ["Si", 0.6667, 0.8333, 0.3613], ["Si", 0.5, 1.0, 0.3613], ["Si", 0.6667, 0.3333, 0.3613], ["Si", 0.8333, 0.6667, 0.3613], ["Si", 0.8333, 0.1667, 0.3613], ["C", 0.1667, 0.6667, 0.3482], ["C", 0.3333, 0.0, 0.3482], ["C", 0.1667, 0.1667, 0.3482], ["C", 0.3333, 0.5, 0.3482], ["C", 0.5, 0.8333, 0.3482], ["C", 0.5, 0.3333, 0.3482], ["C", 0.6667, 0.6667, 0.3482], ["C", 0.8333, 0.0, 0.3482], ["C", 0.6667, 0.1667, 0.3482], ["C", 0.8333, 0.5, 0.3482], ["C", 0.0, 0.8333, 0.3482], ["C", 0.0, 0.3333, 0.3482], ["H", 0.1667, 0.6667, 0.3259], ["H", 0.3333, 0.0, 0.3259], ["H", 0.1667, 0.1667, 0.3259], ["H", 0.3333, 0.5, 0.3259], ["H", 0.5, 0.8333, 0.3259], ["H", 0.5, 0.3333, 0.3259], ["H", 0.6667, 0.6667, 0.3259], ["H", 0.8333, 0.0, 0.3259], ["H", 0.6667, 0.1667, 0.3259], ["H", 0.8333, 0.5, 0.3259], ["H", 0.0, 0.8333, 0.3259], ["H", 0.0, 0.3333, 0.3259], ["Si", 0.0, 0.5028, 0.0007], ["Si", 0.1635, 0.8318, 0.0016], ["Si", 0.0045, 0.0023, 0.9971], ["Si", 0.1779, 0.3424, 0.9971], ["Si", 0.3316, 0.6772, 0.9988], ["Si", 0.3368, 0.1698, 0.9997], ["Si", 0.5033, 0.5072, 0.0017], ["Si", 0.6638, 0.8361, 0.9972], ["Si", 0.4999, 0.0039, 0.0021], ["Si", 0.6672, 0.3373, 0.0025], ["Si", 0.833, 0.6694, 0.0014], ["Si", 0.8308, 0.1724, 0.9986], ["C", 0.1652, 0.6668, 0.0142], ["C", 0.3318, 0.0012, 0.0137], ["C", 0.1687, 0.1711, 0.0114], ["C", 0.3351, 0.5085, 0.0125], ["C", 0.5014, 0.837, 0.013], ["C", 0.501, 0.3372, 0.0139], ["C", 0.6691, 0.6744, 0.0132], ["C", 0.8342, 0.0033, 0.01], ["C", 0.667, 0.1706, 0.0143], ["C", 0.8338, 0.5027, 0.0145], ["C", 0.9991, 0.8368, 0.0133], ["C", 0.0042, 0.3353, 0.011], ["Si", 0.1666, 0.6663, 0.0528], ["Si", 0.3328, 0.0003, 0.0527], ["Si", 0.1665, 0.1675, 0.0515], ["Si", 0.3329, 0.5015, 0.052], ["Si", 0.5005, 0.8333, 0.0523], ["Si", 0.4999, 0.3337, 0.0529], ["Si", 0.6672, 0.6689, 0.0524], ["Si", 0.8335, 0.0003, 0.051], ["Si", 0.667, 0.1672, 0.0531], ["Si", 0.8336, 0.5006, 0.0532], ["Si", 0.9997, 0.8344, 0.0524], ["Si", 0.0014, 0.3333, 0.0515], ["C", 0.1667, 0.5, 0.0655], ["C", 0.3333, 0.8333, 0.0655], ["C", 0.1667, 1.0, 0.0655], ["C", 0.3333, 0.3333, 0.0655], ["C", 0.5, 0.6667, 0.0655], ["C", 0.5, 0.1667, 0.0655], ["C", 0.6667, 0.5, 0.0655], ["C", 0.8333, 0.8333, 0.0655], ["C", 0.6667, 1.0, 0.0655], ["C", 0.8333, 0.3333, 0.0655], ["C", 0.0, 0.6667, 0.0655], ["C", 0.0, 0.1667, 0.0655], ["Si", 0.1667, 0.5, 0.105], ["Si", 0.3333, 0.8333, 0.105], ["Si", 0.1667, 1.0, 0.105], ["Si", 0.3333, 0.3333, 0.105], ["Si", 0.5, 0.6667, 0.105], ["Si", 0.5, 0.1667, 0.105], ["Si", 0.6667, 0.5, 0.105], ["Si", 0.8333, 0.8333, 0.105], ["Si", 0.6667, 1.0, 0.105], ["Si", 0.8333, 0.3333, 0.105], ["Si", 0.0, 0.6667, 0.105], ["Si", 0.0, 0.1667, 0.105], ["C", 0.1667, 0.6667, 0.1181], ["C", 0.3333, 0.0, 0.1181], ["C", 0.1667, 0.1667, 0.1181], ["C", 0.3333, 0.5, 0.1181], ["C", 0.5, 0.8333, 0.1181], ["C", 0.5, 0.3333, 0.1181], ["C", 0.6667, 0.6667, 0.1181], ["C", 0.8333, 0.0, 0.1181], ["C", 0.6667, 0.1667, 0.1181], ["C", 0.8333, 0.5, 0.1181], ["C", 0.0, 0.8333, 0.1181], ["C", 0.0, 0.3333, 0.1181], ["Si", 0.1667, 0.6667, 0.1575], ["Si", 0.3333, 0.0, 0.1575], ["Si", 0.1667, 0.1667, 0.1575], ["Si", 0.3333, 0.5, 0.1575], ["Si", 0.5, 0.8333, 0.1575], ["Si", 0.5, 0.3333, 0.1575], ["Si", 0.6667, 0.6667, 0.1575], ["Si", 0.8333, 0.0, 0.1575], ["Si", 0.6667, 0.1667, 0.1575], ["Si", 0.8333, 0.5, 0.1575], ["Si", 0.0, 0.8333, 0.1575], ["Si", 0.0, 0.3333, 0.1575], ["C", 1.0, 0.5, 0.1705], ["C", 0.1667, 0.8333, 0.1705], ["C", 0.0, 0.0, 0.1705], ["C", 0.1667, 0.3333, 0.1705], ["C", 0.3333, 0.6667, 0.1705], ["C", 0.3333, 0.1667, 0.1705], ["C", 0.5, 0.5, 0.1705], ["C", 0.6667, 0.8333, 0.1705], ["C", 0.5, 1.0, 0.1705], ["C", 0.6667, 0.3333, 0.1705], ["C", 0.8333, 0.6667, 0.1705], ["C", 0.8333, 0.1667, 0.1705], ["Si", 1.0, 0.5, 0.21], ["Si", 0.1667, 0.8333, 0.21], ["Si", 0.0, 0.0, 0.21], ["Si", 0.1667, 0.3333, 0.21], ["Si", 0.3333, 0.6667, 0.21], ["Si", 0.3333, 0.1667, 0.21], ["Si", 0.5, 0.5, 0.21], ["Si", 0.6667, 0.8333, 0.21], ["Si", 0.5, 1.0, 0.21], ["Si", 0.6667, 0.3333, 0.21], ["Si", 0.8333, 0.6667, 0.21], ["Si", 0.8333, 0.1667, 0.21], ["C", 0.1667, 0.6667, 0.2231], ["C", 0.3333, 0.0, 0.2231], ["C", 0.1667, 0.1667, 0.2231], ["C", 0.3333, 0.5, 0.2231], ["C", 0.5, 0.8333, 0.2231], ["C", 0.5, 0.3333, 0.2231], ["C", 0.6667, 0.6667, 0.2231], ["C", 0.8333, 0.0, 0.2231], ["C", 0.6667, 0.1667, 0.2231], ["C", 0.8333, 0.5, 0.2231], ["C", 0.0, 0.8333, 0.2231], ["C", 0.0, 0.3333, 0.2231], ["H", 0.1667, 0.6667, 0.2454], ["H", 0.3333, 0.0, 0.2454], ["H", 0.1667, 0.1667, 0.2454], ["H", 0.3333, 0.5, 0.2454], ["H", 0.5, 0.8333, 0.2454], ["H", 0.5, 0.3333, 0.2454], ["H", 0.6667, 0.6667, 0.2454], ["H", 0.8333, 0.0, 0.2454], ["H", 0.6667, 0.1667, 0.2454], ["H", 0.8333, 0.5, 0.2454], ["H", 0.0, 0.8333, 0.2454], ["H", 0.0, 0.3333, 0.2454], ["Ge", 0.0843, 0.3855, 0.8638], ["O", 0.073, 0.9163, 0.6561], ["O", 0.6028, 0.6729, 0.7259], ["Ge", 0.3422, 0.0126, 0.6184], ["Ge", 0.5679, 0.3423, 0.8357], ["Ge", 0.6053, 0.5171, 0.7363], ["O", 0.6469, 0.8308, 0.9625], ["O", 0.6068, 0.0337, 0.7663], ["O", 0.8912, 0.8074, 0.7064], ["O", 0.6513, 0.4518, 0.7069], ["O", 0.211, 0.3633, 0.9627], ["O", 0.2039, 0.1538, 0.9167], ["O", 0.9585, 0.8098, 0.9148], ["O", 0.1473, 0.7998, 0.7024], ["O", 0.5411, 0.1825, 0.9221], ["O", 0.148, 0.813, 0.9685], ["O", 0.9914, 0.3843, 0.8333], ["O", 0.3176, 0.4974, 0.6521], ["O", 0.4192, 0.1694, 0.7724], ["O", 0.902, 0.1823, 0.7791], ["Ge", 0.2281, 0.2061, 0.8372], ["Ge", 0.9873, 0.6708, 0.9044], ["O", 0.6836, 0.3126, 0.6573], ["Ge", 0.3249, 0.2093, 0.7469], ["O", 0.7086, 0.918, 0.8101], ["O", 0.4627, 0.9632, 0.7027], ["Ge", 0.439, 0.0153, 0.7756], ["Ge", 0.8358, 0.6457, 0.8481], ["O", 0.6797, 0.3413, 0.9669], ["O", 0.3075, 0.1084, 0.7168], ["Ge", 0.3019, 0.9406, 0.7178], ["O", 0.1733, 0.4192, 0.786], ["O", 0.4637, 0.3661, 0.6565], ["Ge", 0.8027, 0.023, 0.669], ["O", 0.3328, 0.6737, 0.6046], ["Ge", 0.8066, 0.5131, 0.7895], ["O", 0.3793, 0.0207, 0.6536], ["O", 0.5149, 0.5183, 0.9683], ["O", 0.6885, 0.0554, 0.922], ["O", 0.6423, 0.8086, 0.6045], ["O", 0.9372, 0.3684, 0.646], ["Ta", 0.8366, 0.1044, 0.8963], ["Ge", 0.6394, 0.1495, 0.9474], ["O", 0.4796, 0.8022, 0.6559], ["O", 0.0137, 0.9938, 0.9634], ["O", 0.9785, 0.6585, 0.8678], ["O", 0.4188, 0.8557, 0.9207], ["Ge", 0.0847, 0.2309, 0.781], ["O", 0.6726, 0.491, 0.857], ["O", 0.4053, 0.3398, 0.828], ["O", 0.7421, 0.5636, 0.7608], ["O", 0.1494, 0.1784, 0.7525], ["O", 0.529, 0.1792, 0.8519], ["Ge", 0.0701, 0.9842, 0.9287], ["Ge", 0.0058, 0.7904, 0.6825], ["O", 0.5017, 0.0136, 0.968], ["Ge", 0.0797, 0.4915, 0.8037], ["O", 0.1874, 0.8606, 0.605], ["O", 0.8331, 0.5088, 0.9169], ["O", 0.2268, 0.1902, 0.6446], ["Ge", 0.7324, 0.748, 0.626], ["Ge", 0.0079, 0.5526, 0.6417], ["O", 0.984, 0.1477, 0.6655], ["O", 0.6896, 0.3308, 0.6052], ["O", 0.3319, 0.8653, 0.8625], ["Ge", 0.4933, 0.9632, 0.6674], ["O", 0.1555, 0.2693, 0.8622], ["Ge", 0.8325, 0.5058, 0.9527], ["O", 0.4264, 0.3975, 0.7446], ["Ge", 0.3307, 0.3671, 0.631], ["Ge", 0.3778, 0.4417, 0.9431], ["O", 0.6815, 0.0799, 0.6565], ["Ge", 0.2593, 0.806, 0.9414], ["Ta", 0.6472, 0.4581, 0.6679], ["O", 0.4817, 0.4804, 0.6062], ["O", 0.813, 0.1598, 0.6068], ["O", 0.6675, 0.3579, 0.8053], ["O", 0.8243, 0.6512, 0.9673], ["O", 0.8045, 0.9171, 0.7553], ["O", 0.8056, 0.1846, 0.9651], ["O", 0.4025, 0.9627, 0.8101], ["O", 0.6523, 0.844, 0.8918], ["O", 0.6698, 0.6369, 0.6545], ["O", 0.8064, 0.792, 0.8521], ["Ge", 0.3297, 0.6538, 0.6404], ["O", 0.3538, 0.1826, 0.9666], ["O", 0.8262, 0.6842, 0.6058], ["Ta", 0.6795, 0.8617, 0.8483], ["O", 0.1353, 0.6697, 0.9184], ["O", 0.7785, 0.0615, 0.8583], ["O", 0.7265, 0.9511, 0.7009], ["O", 0.9546, 0.4935, 0.7803], ["O", 0.4922, 0.005, 0.604], ["O", 0.9108, 0.6133, 0.6646], ["Ta", 0.5507, 0.7978, 0.9265], ["Ge", 0.7488, 0.0094, 0.7781], ["O", 0.2507, 0.9652, 0.9277], ["O", 0.227, 0.0486, 0.8481], ["O", 0.3282, 0.7049, 0.9653], ["O", 0.1873, 0.3417, 0.6057], ["O", 0.8794, 0.6581, 0.8129], ["O", 0.2202, 0.5616, 0.8709], ["O", 0.4814, 0.73, 0.8433], ["O", 0.9822, 0.5012, 0.9667], ["O", 0.3533, 0.1667, 0.6029], ["O", 0.0024, 0.5542, 0.6051], ["Ge", 0.0484, 0.0578, 0.6419], ["O", 0.3089, 0.8896, 0.7524], ["Ge", 0.7616, 0.8387, 0.7225], ["Ge", 0.3055, 0.7045, 0.8473], ["Ge", 0.371, 0.171, 0.9296], ["O", 0.1828, 0.6685, 0.653], ["O", 0.2103, 0.6634, 0.8157], ["O", 0.4274, 0.6004, 0.9232], ["O", 0.8281, 0.9076, 0.6461], ["Ge", 0.764, 0.2591, 0.6304], ["O", 0.0067, 0.0115, 0.6061], ["Ge", 0.3712, 0.0174, 0.8427], ["O", 0.9393, 0.0319, 0.9108], ["O", 0.1097, 0.1424, 0.8091], ["O", 0.958, 0.3068, 0.8911], ["O", 0.4454, 0.3618, 0.9213]]}, "structure_after_r2scan": {"lattice_angstrom": [[9.228, 5.328, 0.0], [-9.228, 5.328, 0.0], [0.0, 0.0, 47.97]], "sites_fractional": [["Si", 0.0005, 0.507, 0.5719], ["Si", 0.1681, 0.8349, 0.5708], ["Si", 0.0017, 0.0012, 0.5727], ["Si", 0.1696, 0.3335, 0.572], ["Si", 0.3322, 0.6646, 0.571], ["Si", 0.3361, 0.1664, 0.5691], ["Si", 0.4947, 0.4938, 0.5717], ["Si", 0.6616, 0.827, 0.5707], ["Si", 0.5007, 1.0, 0.5698], ["Si", 0.6712, 0.3319, 0.5713], ["Si", 0.8306, 0.6668, 0.5711], ["Si", 0.8289, 0.1624, 0.5721], ["C", 0.1677, 0.6681, 0.5581], ["C", 0.3338, 0.9992, 0.5569], ["C", 0.1671, 0.166, 0.5583], ["C", 0.3327, 0.4994, 0.5578], ["C", 0.499, 0.8323, 0.5581], ["C", 0.5034, 0.333, 0.5582], ["C", 0.6629, 0.6621, 0.5581], ["C", 0.8324, 0.9974, 0.5594], ["C", 0.6672, 0.1654, 0.5575], ["C", 0.8331, 0.5016, 0.5582], ["C", 0.9997, 0.8334, 0.559], ["C", 0.999, 0.334, 0.5607], ["Si", 0.1667, 0.6668, 0.5188], ["Si", 0.3332, 0.9996, 0.5182], ["Si", 0.1664, 0.1663, 0.5189], ["Si", 0.3333, 0.4999, 0.5188], ["Si", 0.4998, 0.833, 0.5187], ["Si", 0.5011, 0.3337, 0.5188], ["Si", 0.6656, 0.6652, 0.5188], ["Si", 0.8332, 0.9995, 0.5194], ["Si", 0.6668, 0.1665, 0.5186], ["Si", 0.8331, 0.5004, 0.5189], ["Si", 0.9999, 0.8334, 0.5192], ["Si", 0.9998, 0.3336, 0.5198], ["C", 0.1667, 0.5, 0.5058], ["C", 0.3333, 0.8333, 0.5058], ["C", 0.1667, 1.0, 0.5058], ["C", 0.3333, 0.3333, 0.5058], ["C", 0.5, 0.6667, 0.5058], ["C", 0.5, 0.1667, 0.5058], ["C", 0.6667, 0.5, 0.5058], ["C", 0.8333, 0.8333, 0.5058], ["C", 0.6667, 1.0, 0.5058], ["C", 0.8333, 0.3333, 0.5058], ["C", 0.0, 0.6667, 0.5058], ["C", 0.0, 0.1667, 0.5058], ["Si", 0.1667, 0.5, 0.4663], ["Si", 0.3333, 0.8333, 0.4663], ["Si", 0.1667, 1.0, 0.4663], ["Si", 0.3333, 0.3333, 0.4663], ["Si", 0.5, 0.6667, 0.4663], ["Si", 0.5, 0.1667, 0.4663], ["Si", 0.6667, 0.5, 0.4663], ["Si", 0.8333, 0.8333, 0.4663], ["Si", 0.6667, 1.0, 0.4663], ["Si", 0.8333, 0.3333, 0.4663], ["Si", 0.0, 0.6667, 0.4663], ["Si", 0.0, 0.1667, 0.4663], ["C", 0.1667, 0.6667, 0.4532], ["C", 0.3333, 0.0, 0.4532], ["C", 0.1667, 0.1667, 0.4532], ["C", 0.3333, 0.5, 0.4532], ["C", 0.5, 0.8333, 0.4532], ["C", 0.5, 0.3333, 0.4532], ["C", 0.6667, 0.6667, 0.4532], ["C", 0.8333, 0.0, 0.4532], ["C", 0.6667, 0.1667, 0.4532], ["C", 0.8333, 0.5, 0.4532], ["C", 0.0, 0.8333, 0.4532], ["C", 0.0, 0.3333, 0.4532], ["Si", 0.1667, 0.6667, 0.4138], ["Si", 0.3333, 0.0, 0.4138], ["Si", 0.1667, 0.1667, 0.4138], ["Si", 0.3333, 0.5, 0.4138], ["Si", 0.5, 0.8333, 0.4138], ["Si", 0.5, 0.3333, 0.4138], ["Si", 0.6667, 0.6667, 0.4138], ["Si", 0.8333, 0.0, 0.4138], ["Si", 0.6667, 0.1667, 0.4138], ["Si", 0.8333, 0.5, 0.4138], ["Si", 0.0, 0.8333, 0.4138], ["Si", 0.0, 0.3333, 0.4138], ["C", 1.0, 0.5, 0.4008], ["C", 0.1667, 0.8333, 0.4008], ["C", 0.0, 0.0, 0.4008], ["C", 0.1667, 0.3333, 0.4008], ["C", 0.3333, 0.6667, 0.4008], ["C", 0.3333, 0.1667, 0.4008], ["C", 0.5, 0.5, 0.4008], ["C", 0.6667, 0.8333, 0.4008], ["C", 0.5, 1.0, 0.4008], ["C", 0.6667, 0.3333, 0.4008], ["C", 0.8333, 0.6667, 0.4008], ["C", 0.8333, 0.1667, 0.4008], ["Si", 1.0, 0.5, 0.3613], ["Si", 0.1667, 0.8333, 0.3613], ["Si", 0.0, 0.0, 0.3613], ["Si", 0.1667, 0.3333, 0.3613], ["Si", 0.3333, 0.6667, 0.3613], ["Si", 0.3333, 0.1667, 0.3613], ["Si", 0.5, 0.5, 0.3613], ["Si", 0.6667, 0.8333, 0.3613], ["Si", 0.5, 1.0, 0.3613], ["Si", 0.6667, 0.3333, 0.3613], ["Si", 0.8333, 0.6667, 0.3613], ["Si", 0.8333, 0.1667, 0.3613], ["C", 0.1667, 0.6667, 0.3482], ["C", 0.3333, 0.0, 0.3482], ["C", 0.1667, 0.1667, 0.3482], ["C", 0.3333, 0.5, 0.3482], ["C", 0.5, 0.8333, 0.3482], ["C", 0.5, 0.3333, 0.3482], ["C", 0.6667, 0.6667, 0.3482], ["C", 0.8333, 0.0, 0.3482], ["C", 0.6667, 0.1667, 0.3482], ["C", 0.8333, 0.5, 0.3482], ["C", 0.0, 0.8333, 0.3482], ["C", 0.0, 0.3333, 0.3482], ["H", 0.1667, 0.6667, 0.3259], ["H", 0.3333, 0.0, 0.3259], ["H", 0.1667, 0.1667, 0.3259], ["H", 0.3333, 0.5, 0.3259], ["H", 0.5, 0.8333, 0.3259], ["H", 0.5, 0.3333, 0.3259], ["H", 0.6667, 0.6667, 0.3259], ["H", 0.8333, 0.0, 0.3259], ["H", 0.6667, 0.1667, 0.3259], ["H", 0.8333, 0.5, 0.3259], ["H", 0.0, 0.8333, 0.3259], ["H", 0.0, 0.3333, 0.3259], ["Si", 0.9995, 0.5, 0.0008], ["Si", 0.1628, 0.8288, 0.0016], ["Si", 0.0036, 0.9984, 0.9972], ["Si", 0.176, 0.3386, 0.9974], ["Si", 0.3326, 0.6743, 0.999], ["Si", 0.3355, 0.1666, 0.9998], ["Si", 0.5021, 0.5034, 0.0016], ["Si", 0.6629, 0.8326, 0.9983], ["Si", 0.4987, 0.0009, 0.0023], ["Si", 0.6655, 0.3338, 0.0027], ["Si", 0.8321, 0.6664, 0.0013], ["Si", 0.8299, 0.1696, 0.9986], ["C", 0.1656, 0.6644, 0.014], ["C", 0.3307, 0.9986, 0.0136], ["C", 0.1676, 0.1679, 0.0114], ["C", 0.3346, 0.5057, 0.0124], ["C", 0.5005, 0.8347, 0.0133], ["C", 0.4996, 0.3343, 0.0138], ["C", 0.668, 0.6707, 0.0133], ["C", 0.834, 0.0011, 0.0099], ["C", 0.6661, 0.1678, 0.0143], ["C", 0.8329, 0.5, 0.0144], ["C", 0.9984, 0.8337, 0.0133], ["C", 0.0032, 0.3327, 0.011], ["Si", 0.1667, 0.6657, 0.0528], ["Si", 0.3325, 0.9997, 0.0527], ["Si", 0.1664, 0.1668, 0.0515], ["Si", 0.3329, 0.5011, 0.052], ["Si", 0.5001, 0.8328, 0.0524], ["Si", 0.4996, 0.3331, 0.0529], ["Si", 0.667, 0.6681, 0.0525], ["Si", 0.8336, 0.0, 0.0511], ["Si", 0.6667, 0.1667, 0.0531], ["Si", 0.8334, 0.5001, 0.0531], ["Si", 0.9995, 0.8337, 0.0524], ["Si", 0.0011, 0.3327, 0.0516], ["C", 0.1667, 0.5, 0.0655], ["C", 0.3333, 0.8333, 0.0655], ["C", 0.1667, 1.0, 0.0655], ["C", 0.3333, 0.3333, 0.0655], ["C", 0.5, 0.6667, 0.0655], ["C", 0.5, 0.1667, 0.0655], ["C", 0.6667, 0.5, 0.0655], ["C", 0.8333, 0.8333, 0.0655], ["C", 0.6667, 1.0, 0.0655], ["C", 0.8333, 0.3333, 0.0655], ["C", 0.0, 0.6667, 0.0655], ["C", 0.0, 0.1667, 0.0655], ["Si", 0.1667, 0.5, 0.105], ["Si", 0.3333, 0.8333, 0.105], ["Si", 0.1667, 1.0, 0.105], ["Si", 0.3333, 0.3333, 0.105], ["Si", 0.5, 0.6667, 0.105], ["Si", 0.5, 0.1667, 0.105], ["Si", 0.6667, 0.5, 0.105], ["Si", 0.8333, 0.8333, 0.105], ["Si", 0.6667, 1.0, 0.105], ["Si", 0.8333, 0.3333, 0.105], ["Si", 0.0, 0.6667, 0.105], ["Si", 0.0, 0.1667, 0.105], ["C", 0.1667, 0.6667, 0.1181], ["C", 0.3333, 0.0, 0.1181], ["C", 0.1667, 0.1667, 0.1181], ["C", 0.3333, 0.5, 0.1181], ["C", 0.5, 0.8333, 0.1181], ["C", 0.5, 0.3333, 0.1181], ["C", 0.6667, 0.6667, 0.1181], ["C", 0.8333, 0.0, 0.1181], ["C", 0.6667, 0.1667, 0.1181], ["C", 0.8333, 0.5, 0.1181], ["C", 0.0, 0.8333, 0.1181], ["C", 0.0, 0.3333, 0.1181], ["Si", 0.1667, 0.6667, 0.1575], ["Si", 0.3333, 0.0, 0.1575], ["Si", 0.1667, 0.1667, 0.1575], ["Si", 0.3333, 0.5, 0.1575], ["Si", 0.5, 0.8333, 0.1575], ["Si", 0.5, 0.3333, 0.1575], ["Si", 0.6667, 0.6667, 0.1575], ["Si", 0.8333, 0.0, 0.1575], ["Si", 0.6667, 0.1667, 0.1575], ["Si", 0.8333, 0.5, 0.1575], ["Si", 0.0, 0.8333, 0.1575], ["Si", 0.0, 0.3333, 0.1575], ["C", 1.0, 0.5, 0.1705], ["C", 0.1667, 0.8333, 0.1705], ["C", 0.0, 0.0, 0.1705], ["C", 0.1667, 0.3333, 0.1705], ["C", 0.3333, 0.6667, 0.1705], ["C", 0.3333, 0.1667, 0.1705], ["C", 0.5, 0.5, 0.1705], ["C", 0.6667, 0.8333, 0.1705], ["C", 0.5, 1.0, 0.1705], ["C", 0.6667, 0.3333, 0.1705], ["C", 0.8333, 0.6667, 0.1705], ["C", 0.8333, 0.1667, 0.1705], ["Si", 1.0, 0.5, 0.21], ["Si", 0.1667, 0.8333, 0.21], ["Si", 0.0, 0.0, 0.21], ["Si", 0.1667, 0.3333, 0.21], ["Si", 0.3333, 0.6667, 0.21], ["Si", 0.3333, 0.1667, 0.21], ["Si", 0.5, 0.5, 0.21], ["Si", 0.6667, 0.8333, 0.21], ["Si", 0.5, 1.0, 0.21], ["Si", 0.6667, 0.3333, 0.21], ["Si", 0.8333, 0.6667, 0.21], ["Si", 0.8333, 0.1667, 0.21], ["C", 0.1667, 0.6667, 0.2231], ["C", 0.3333, 0.0, 0.2231], ["C", 0.1667, 0.1667, 0.2231], ["C", 0.3333, 0.5, 0.2231], ["C", 0.5, 0.8333, 0.2231], ["C", 0.5, 0.3333, 0.2231], ["C", 0.6667, 0.6667, 0.2231], ["C", 0.8333, 0.0, 0.2231], ["C", 0.6667, 0.1667, 0.2231], ["C", 0.8333, 0.5, 0.2231], ["C", 0.0, 0.8333, 0.2231], ["C", 0.0, 0.3333, 0.2231], ["H", 0.1667, 0.6667, 0.2454], ["H", 0.3333, 0.0, 0.2454], ["H", 0.1667, 0.1667, 0.2454], ["H", 0.3333, 0.5, 0.2454], ["H", 0.5, 0.8333, 0.2454], ["H", 0.5, 0.3333, 0.2454], ["H", 0.6667, 0.6667, 0.2454], ["H", 0.8333, 0.0, 0.2454], ["H", 0.6667, 0.1667, 0.2454], ["H", 0.8333, 0.5, 0.2454], ["H", 0.0, 0.8333, 0.2454], ["H", 0.0, 0.3333, 0.2454], ["Ge", 0.0535, 0.3359, 0.8633], ["O", 0.067, 0.9016, 0.6581], ["O", 0.5822, 0.6287, 0.7267], ["Ge", 0.3405, 0.008, 0.6184], ["Ge", 0.5505, 0.2851, 0.8358], ["Ge", 0.5847, 0.4715, 0.7358], ["O", 0.6415, 0.821, 0.9637], ["O", 0.5836, 0.9849, 0.7692], ["O", 0.8702, 0.7617, 0.7069], ["O", 0.6289, 0.4118, 0.7055], ["O", 0.2073, 0.3569, 0.963], ["O", 0.1992, 0.1418, 0.9164], ["O", 0.9624, 0.7994, 0.9133], ["O", 0.1265, 0.7616, 0.7022], ["O", 0.54, 0.1738, 0.9221], ["O", 0.1455, 0.805, 0.9684], ["O", 0.9644, 0.3372, 0.8326], ["O", 0.3195, 0.48, 0.6519], ["O", 0.3965, 0.1196, 0.7725], ["O", 0.8777, 0.1241, 0.7819], ["Ge", 0.2099, 0.1609, 0.8382], ["Ge", 0.9841, 0.6545, 0.9043], ["O", 0.6756, 0.2847, 0.657], ["Ge", 0.3043, 0.1631, 0.7472], ["O", 0.6788, 0.8523, 0.8102], ["O", 0.4469, 0.9288, 0.7022], ["Ge", 0.4119, 0.9632, 0.7759], ["Ge", 0.8138, 0.5899, 0.8489], ["O", 0.6765, 0.3357, 0.967], ["O", 0.2881, 0.0652, 0.717], ["Ge", 0.2841, 0.8983, 0.7172], ["O", 0.1482, 0.3645, 0.7863], ["O", 0.4607, 0.3391, 0.6529], ["Ge", 0.7868, 0.9905, 0.6695], ["O", 0.3272, 0.6654, 0.6047], ["Ge", 0.7839, 0.4621, 0.7892], ["O", 0.3719, 0.0025, 0.6537], ["O", 0.5111, 0.5109, 0.9681], ["O", 0.6764, 0.0317, 0.9238], ["O", 0.6379, 0.7997, 0.6047], ["O", 0.9328, 0.3507, 0.6449], ["Ta", 0.8094, 0.056, 0.896], ["Ge", 0.6382, 0.1413, 0.9475], ["O", 0.472, 0.7802, 0.6556], ["O", 0.0117, 0.9848, 0.9634], ["O", 0.9669, 0.6262, 0.8678], ["O", 0.4097, 0.8433, 0.9197], ["Ge", 0.0611, 0.1763, 0.7818], ["O", 0.6627, 0.4254, 0.8581], ["O", 0.3902, 0.2901, 0.8296], ["O", 0.7214, 0.5105, 0.76], ["O", 0.1278, 0.1294, 0.7529], ["O", 0.5085, 0.1181, 0.8505], ["Ge", 0.0678, 0.9719, 0.929], ["Ge", 0.9912, 0.7636, 0.682], ["O", 0.4995, 0.008, 0.9682], ["Ge", 0.058, 0.4419, 0.8033], ["O", 0.1861, 0.8566, 0.6052], ["O", 0.8283, 0.4977, 0.9174], ["O", 0.2134, 0.1773, 0.6457], ["Ge", 0.7161, 0.7236, 0.6254], ["Ge", 0.0035, 0.5348, 0.641], ["O", 0.9673, 0.1188, 0.6673], ["O", 0.693, 0.3292, 0.6053], ["O", 0.2971, 0.8115, 0.8629], ["Ge", 0.4838, 0.9406, 0.6668], ["O", 0.1331, 0.2271, 0.8613], ["Ge", 0.8292, 0.4992, 0.9533], ["O", 0.408, 0.3512, 0.7453], ["Ge", 0.3252, 0.3487, 0.6297], ["Ge", 0.3723, 0.4292, 0.9435], ["O", 0.6719, 0.0543, 0.6575], ["Ge", 0.2547, 0.7965, 0.9414], ["Ta", 0.6394, 0.4323, 0.6666], ["O", 0.4811, 0.4783, 0.606], ["O", 0.805, 0.1437, 0.6063], ["O", 0.6453, 0.3046, 0.8046], ["O", 0.8216, 0.6461, 0.9671], ["O", 0.7819, 0.8695, 0.7553], ["O", 0.8046, 0.1807, 0.965], ["O", 0.3582, 0.9043, 0.8097], ["O", 0.6408, 0.8248, 0.8933], ["O", 0.6583, 0.6113, 0.6542], ["O", 0.7682, 0.7248, 0.8542], ["Ge", 0.3234, 0.6324, 0.64], ["O", 0.3517, 0.1772, 0.9665], ["O", 0.8207, 0.6726, 0.6056], ["Ta", 0.6582, 0.8124, 0.8493], ["O", 0.1323, 0.6564, 0.9187], ["O", 0.7732, 0.0128, 0.8564], ["O", 0.7089, 0.9106, 0.7011], ["O", 0.9348, 0.4475, 0.78], ["O", 0.4928, 0.0059, 0.6043], ["O", 0.8997, 0.5905, 0.6631], ["Ta", 0.5355, 0.7821, 0.9291], ["Ge", 0.7229, 0.9531, 0.7793], ["O", 0.2496, 0.9565, 0.9278], ["O", 0.2054, 0.0042, 0.8506], ["O", 0.3354, 0.7048, 0.9648], ["O", 0.1854, 0.3338, 0.6055], ["O", 0.8517, 0.6041, 0.8134], ["O", 0.188, 0.5109, 0.8719], ["O", 0.4572, 0.687, 0.8464], ["O", 0.9808, 0.4972, 0.9667], ["O", 0.3501, 0.164, 0.6037], ["O", 0.0013, 0.5465, 0.6049], ["Ge", 0.0377, 0.0388, 0.6427], ["O", 0.2904, 0.8412, 0.7513], ["Ge", 0.7401, 0.7947, 0.722], ["Ge", 0.2782, 0.6526, 0.8485], ["Ge", 0.3685, 0.1619, 0.9296], ["O", 0.1764, 0.6445, 0.6535], ["O", 0.1944, 0.61, 0.8156], ["O", 0.4163, 0.5858, 0.9233], ["O", 0.8184, 0.8801, 0.6466], ["Ge", 0.7596, 0.2446, 0.6291], ["O", 0.0011, 0.0019, 0.6066], ["Ge", 0.3409, 0.9632, 0.843], ["O", 0.9304, 0.0112, 0.912], ["O", 0.098, 0.0925, 0.8092], ["O", 0.9227, 0.2593, 0.8892], ["O", 0.4412, 0.3517, 0.9212]]}, "definitions": "The barrier for holes is the channel's valence edge less the insulator's, and that for electrons is the insulator's conduction edge less the channel's. By our own rule, the glass's valence edge passes over one filled level for every 20 anions, which in oxides usually puts it 0.2 to 0.7 eV under the highest, and with nitrogen can put it further. Its conduction edge passes over up to as many empty levels that are spread over fewer than ten atoms.", "run_times": ["r²SCAN and HSE06 on the channel's crystal (8 atoms): 8 s on 16 vCPUs (Intel Xeon).", "melt, quench and vibrations of the glass with PET-MAD, 6 runs (113 atoms): 2,566 to 3,112 s each on 4 vCPUs (AMD EPYC).", "r²SCAN relaxation of the glass in the DFT code, 6 runs (113 atoms): 136 to 574 s each on 16 vCPUs (AMD EPYC, Intel Xeon).", "levels of the glass in the DFT code, once with HSE06 and twice with dielectric-dependent PBE0, 6 runs (113 atoms): 417 to 1,131 s each on 16 vCPUs (AMD EPYC, Intel Xeon).", "melt and quench of the insulator on the channel with PET-MAD, 10 runs (290 atoms): 890 to 2,941 s each on 16 vCPUs (AMD EPYC, Intel Xeon).", "r²SCAN relaxation of the stack in the DFT code, 10 runs (386 atoms): 218 to 754 s each on 16 vCPUs (AMD EPYC, Intel Xeon)."]}